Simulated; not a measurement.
{"material": "amorphous SiO₂/largely crystalline HfO₂ with an oxide layer of 75% P and 25% Ta", "family": "dipole layers between amorphous silica and largely crystalline hafnia", "design": {"dopant": "Ta", "codopant": "P", "share": 75}, "added_cations_1e14_per_cm2": {"P": 5.44, "Ta": 1.81}, "method": "Learned potentials made this structure. NEP89 quenched the two films, and PET-MAD relaxed them, and then, with every mass set to 25 u, melted the middle of the stack at 5000 K, held it at 3200 K for 4.5 ps, cooled it to 1400 K in 9 ps and then to 100 K, and relaxed it. r²SCAN at 500 eV (PAW, Γ point, dipole correction) then relaxed it for up to 12 steps, towards 0.12 eV/Å. Atoms tagged 0 stayed where the potentials put them, and those tagged 2 moved as one body. The undoped stacks' and crystalline oxides' values were calculated beforehand in the DFT code, with the same PAW files. A threshold shift is the vacuum step of a blank, which is the same stack with a layer of HfO₂, less this stack's. In trials with P alone, no chain of bonds joined the silica to the hafnia in 3 of 16 cells. The shift of such a cell is that of two separate faces with the oxide between them, and not of a bonded gate stack.", "check_against_measurements": "This method missed its check: for six elements, differences between mean shifts were 0.32 V off, where 0.25 was allowed and predicting no change gives 0.44. That supports a large change's direction, and not its size. The other quantities are unchecked.", "limits": "There is no silicon channel, gate metal or fixed charge, and the layer was put at the interface by hand. The potentials have no explicit long-range electrostatics. PET-MAD's energies favour large dipoles more than r²SCAN's do, so it probably exaggerates differences between layers. The slab's free faces can set its gap. The melt's height is fixed by an assumed volume for each oxide, which the added thickness mostly repeats.", "note": "This is one small glass. Its step scatters from glass to glass by 0.6 to 1.2 V, depending on the layer, so only the mean of many is a prediction. A state's shares are as the DFT code divides it among the atoms, and another division would give other shares.", "zero_of_the_shifts": "The blank only adds HfO₂ to HfO₂, which should shift nothing, yet its vacuum step lies 0.26 ± 0.05 V from that of the stack with no layer, for an unknown cause. So the zero of these shifts is unsure by about that much, and those from the blank were mostly more negative than the measured ones.", "r2SCAN": {"vacuum_step_hafnia_less_silica_eV": -0.39, "slab_gap_eV": 4.259, "highest_filled_state_shares": {"Si": 0.0, "O": 0.95, "Hf": 0.04, "Ta": 0.0, "P": 0.0}, "lowest_empty_state_shares": {"Si": 0.01, "O": 0.35, "Hf": 0.11, "Ta": 0.52, "P": 0.01}, "threshold_shift_V": -1.15, "largest_force_left_eV_per_angstrom": 0.116, "dopants": {"P": {"effective_coordination_number": 3.92, "oxygen_bond_angstrom": 1.536, "share_of_its_oxygens_on_Si": 0.26, "share_of_its_oxygens_on_Hf": 0.52}, "Ta": {"effective_coordination_number": 4.93, "oxygen_bond_angstrom": 1.942, "share_of_its_oxygens_on_Si": 0.3, "share_of_its_oxygens_on_Hf": 0.3}}, "Si_O_Si_bridges": 43, "oxygens_on_one_Si": 10, "O_O_bonds": 0}, "structure_from_the_learned_potentials": {"cell_angstrom": [10.5, 10.5, 31.0], "elements": "Si O Si O O O O Si Si Si O Si Si O O O O O Si O O O Si Si O O Si O O Si Si O Si O O O O O Si O O Si O O O O O Si Si O O O O Si Si O O O O O O Si Si O O O O Si O Si O O O Hf Hf O Hf Hf O Hf Hf O O O O O O O O O Hf Hf Hf O O O O O O O Hf Hf Hf Hf O O O O Hf O O O Hf O O Hf O O O O O Hf O O O O O Hf O O O O Hf O Hf Hf Hf Hf O O O O O Hf O O O O O O Ta P O O Ta O O P P O O O O P P P O O O O O O", "tags": "1111100100001101100111010101011000010011100001010010110000011100101110112221112112112111112221111212111212121111121222121121221211121111121112211111111111111111111111111111", "positions_angstrom": [[6.963, 5.188, 9.78], [9.69, 9.617, 12.797], [1.565, 4.4, 10.831], [3.574, 1.208, 12.245], [7.164, 0.799, 9.756], [4.228, 0.771, 6.277], [3.615, 0.023, 8.632], [9.77, 6.29, 10.345], [8.544, 1.323, 6.393], [1.654, 8.799, 6.897], [7.317, 7.693, 6.374], [6.32, 3.353, 6.429], [4.507, 6.552, 13.658], [7.101, 3.567, 9.954], [10.498, 6.438, 8.818], [4.412, 7.434, 12.283], [8.332, 5.55, 10.572], [3.289, 8.769, 6.728], [4.272, 9.977, 7.247], [7.33, 8.692, 12.865], [0.982, 0.746, 12.456], [0.634, 5.837, 14.89], [1.027, 1.058, 6.108], [6.382, 2.208, 9.441], [3.034, 5.487, 8.294], [4.993, 1.826, 10.213], [7.544, 6.204, 7.017], [9.408, 7.685, 11.139], [8.376, 9.32, 8.257], [4.821, 0.671, 11.348], [8.434, 1.882, 13.71], [3.107, 3.1, 7.403], [0.102, 6.146, 7.238], [7.594, 2.522, 5.844], [7.888, 10.376, 5.977], [7.484, 3.158, 13.499], [9.104, 5.886, 6.71], [1.35, 9.315, 8.439], [2.101, 1.585, 11.699], [9.697, 0.076, 10.298], [0.332, 5.384, 11.187], [2.081, 4.222, 7.938], [1.308, 1.248, 7.714], [0.946, 4.78, 6.931], [2.177, 1.953, 5.33], [1.746, 3.155, 11.84], [8.712, 1.345, 8.037], [6.576, 10.071, 13.394], [7.343, 9.203, 6.977], [6.665, 4.953, 6.436], [6.196, 0.553, 12.162], [1.139, 9.95, 5.85], [7.609, 0.532, 14.23], [3.825, 5.877, 9.694], [8.544, 0.18, 9.161], [5.803, 9.532, 7.369], [6.145, 2.661, 7.908], [0.892, 7.412, 6.589], [7.179, 6.339, 8.596], [5.181, 2.742, 14.876], [1.376, 3.789, 9.335], [10.031, 0.376, 11.881], [2.012, 0.276, 8.825], [4.918, 3.121, 5.592], [2.942, 5.253, 10.898], [10.025, 1.533, 5.748], [1.916, 1.068, 10.185], [8.903, 8.254, 12.578], [5.349, 5.397, 9.98], [3.613, 2.255, 6.103], [3.828, 7.515, 9.869], [9.102, 1.638, 12.277], [1.969, 9.585, 23.821], [8.975, 7.914, 24.951], [0.236, 5.477, 23.343], [0.211, 6.32, 21.366], [9.062, 2.588, 22.803], [3.706, 5.809, 18.325], [8.984, 4.488, 23.848], [4.302, 3.27, 19.83], [5.218, 7.802, 21.206], [7.226, 6.669, 25.079], [5.243, 4.371, 18.41], [7.295, 0.941, 22.441], [5.473, 1.522, 24.525], [6.236, 5.667, 16.121], [8.235, 7.092, 19.231], [7.355, 3.203, 16.295], [3.543, 8.856, 21.663], [5.316, 6.751, 19.48], [3.716, 0.186, 24.358], [7.217, 0.186, 24.37], [5.472, 7.922, 24.945], [2.475, 7.265, 19.064], [3.674, 3.506, 22.138], [2.497, 5.446, 16.581], [2.808, 4.416, 19.392], [3.728, 9.108, 25.661], [7.116, 8.688, 21.538], [8.976, 1.518, 24.541], [1.881, 8.814, 17.89], [0.255, 0.15, 20.59], [3.606, 0.183, 20.72], [3.736, 5.481, 23.341], [3.619, 6.316, 21.473], [1.975, 1.522, 24.523], [7.405, 6.106, 21.408], [1.964, 7.015, 23.144], [8.704, 8.263, 17.642], [3.679, 0.995, 22.584], [5.234, 10.028, 14.285], [6.845, 8.051, 16.64], [1.968, 2.542, 22.708], [5.486, 4.494, 23.838], [0.055, 8.501, 18.269], [0.215, 0.184, 24.368], [5.466, 7.014, 23.139], [3.725, 6.667, 25.082], [5.708, 4.211, 20.875], [0.221, 9.104, 25.67], [1.903, 1.486, 20.885], [6.986, 0.074, 20.622], [7.215, 9.107, 25.67], [5.251, 1.601, 20.833], [1.985, 4.492, 23.84], [0.226, 6.663, 25.088], [7.328, 3.45, 22.487], [7.241, 5.478, 23.341], [0.258, 3.551, 22.35], [8.309, 3.969, 19.347], [3.573, 1.428, 18.831], [5.474, 9.587, 23.809], [6.783, 5.332, 19.629], [0.21, 8.85, 21.483], [4.806, 0.942, 15.617], [8.918, 7.732, 21.129], [5.521, 2.635, 22.698], [1.972, 7.917, 24.95], [6.365, 0.871, 16.693], [9.414, 7.018, 16.228], [0.055, 0.92, 22.502], [8.978, 7.011, 23.143], [8.969, 9.581, 23.824], [1.892, 7.56, 21.133], [9.384, 2.181, 17.972], [9.436, 7.244, 13.736], [8.658, 5.113, 14.735], [5.353, 7.508, 14.689], [5.334, 5.196, 13.599], [5.305, 9.635, 20.032], [8.228, 1.408, 16.564], [5.753, 7.13, 16.153], [8.841, 9.837, 20.045], [1.977, 9.617, 19.857], [6.508, 4.058, 14.866], [4.558, 9.577, 10.969], [4.48, 7.244, 16.965], [8.611, 2.488, 19.281], [2.008, 6.388, 15.506], [8.707, 10.146, 16.964], [9.42, 2.019, 20.514], [9.342, 1.929, 15.066], [1.797, 7.797, 16.033], [9.569, 6.258, 14.926], [3.639, 8.327, 11.214], [2.797, 0.986, 17.552], [3.509, 10.157, 17.049], [7.354, 1.606, 19.184], [3.098, 1.964, 16.431], [2.96, 6.379, 14.265], [1.37, 0.527, 17.818], [2.257, 8.639, 11.561]]}, "structure_after_r2SCAN": {"cell_angstrom": [10.5, 10.5, 31.0], "elements": "Si O Si O O O O Si Si Si O Si Si O O O O O Si O O O Si Si O O Si O O Si Si O Si O O O O O Si O O Si O O O O O Si Si O O O O Si Si O O O O O O Si Si O O O O Si O Si O O O Hf Hf O Hf Hf O Hf Hf O O O O O O O O O Hf Hf Hf O O O O O O O Hf Hf Hf Hf O O O O Hf O O O Hf O O Hf O O O O O Hf O O O O O Hf O O O O Hf O Hf Hf Hf Hf O O O O O Hf O O O O O O Ta P O O Ta O O P P O O O O P P P O O O O O O", "tags": "1111100100001101100111010101011000010011100001010010110000011100101110112221112112112111112221111212111212121111121222121121221211121111121112211111111111111111111111111111", "positions_angstrom": [[6.943, 5.19, 9.787], [9.59, 9.578, 12.795], [1.527, 4.397, 10.826], [3.505, 1.258, 12.254], [7.147, 0.798, 9.733], [4.228, 0.771, 6.277], [3.615, 0.023, 8.632], [9.752, 6.301, 10.333], [8.544, 1.323, 6.393], [1.654, 8.799, 6.897], [7.317, 7.693, 6.374], [6.32, 3.353, 6.429], [4.261, 6.529, 13.73], [7.022, 3.568, 9.98], [10.498, 6.438, 8.818], [4.2, 7.429, 12.359], [8.341, 5.504, 10.547], [3.289, 8.769, 6.728], [4.272, 9.977, 7.247], [7.2, 8.685, 12.773], [0.926, 0.718, 12.47], [0.322, 5.817, 14.924], [1.027, 1.058, 6.108], [6.341, 2.197, 9.447], [3.034, 5.487, 8.294], [4.935, 1.8, 10.181], [7.544, 6.204, 7.017], [9.316, 7.701, 11.074], [8.376, 9.32, 8.257], [4.726, 0.677, 11.346], [8.291, 1.853, 13.763], [3.107, 3.1, 7.403], [0.102, 6.146, 7.238], [7.594, 2.522, 5.844], [7.888, 10.376, 5.977], [7.317, 3.111, 13.562], [9.104, 5.886, 6.71], [1.35, 9.315, 8.439], [2.02, 1.583, 11.705], [9.658, 0.103, 10.33], [0.329, 5.423, 11.181], [2.081, 4.222, 7.938], [1.308, 1.248, 7.714], [0.946, 4.78, 6.931], [2.177, 1.953, 5.33], [1.63, 3.144, 11.832], [8.712, 1.345, 8.037], [6.454, 10.055, 13.339], [7.343, 9.203, 6.977], [6.665, 4.953, 6.436], [6.125, 0.559, 12.11], [1.139, 9.95, 5.85], [7.498, 0.463, 14.203], [3.797, 5.877, 9.713], [8.544, 0.18, 9.161], [5.803, 9.532, 7.369], [6.145, 2.661, 7.908], [0.892, 7.412, 6.589], [7.179, 6.339, 8.596], [5.009, 2.725, 14.9], [1.359, 3.792, 9.324], [9.957, 0.368, 11.93], [2.012, 0.276, 8.825], [4.918, 3.121, 5.592], [2.936, 5.194, 10.9], [10.025, 1.533, 5.748], [1.895, 1.054, 10.191], [8.772, 8.24, 12.518], [5.339, 5.454, 9.984], [3.613, 2.255, 6.103], [3.738, 7.509, 9.921], [9.045, 1.629, 12.364], [1.51, 9.408, 23.836], [8.516, 7.737, 24.967], [-0.223, 5.3, 23.358], [-0.231, 6.145, 21.378], [8.595, 2.418, 22.838], [3.313, 5.727, 18.371], [8.525, 4.311, 23.864], [3.93, 3.146, 19.792], [4.74, 7.688, 21.252], [6.766, 6.492, 25.095], [4.865, 4.279, 18.398], [6.832, 0.749, 22.445], [5.014, 1.345, 24.541], [6.011, 5.665, 16.181], [7.865, 6.935, 19.235], [7.145, 3.212, 16.373], [3.033, 8.732, 21.643], [4.911, 6.644, 19.542], [3.257, 0.009, 24.374], [6.758, 0.009, 24.385], [5.013, 7.745, 24.96], [2.113, 7.203, 19.089], [3.222, 3.358, 22.167], [2.161, 5.392, 16.59], [2.436, 4.308, 19.4], [3.268, 8.931, 25.677], [6.68, 8.549, 21.531], [8.516, 1.341, 24.557], [1.55, 8.75, 17.865], [-0.199, 0.0, 20.617], [3.135, 0.072, 20.719], [3.276, 5.304, 23.357], [3.166, 6.176, 21.489], [1.515, 1.345, 24.539], [6.999, 5.944, 21.425], [1.505, 6.838, 23.16], [8.354, 8.256, 17.739], [3.235, 0.845, 22.598], [5.09, 10.013, 14.188], [6.482, 8.066, 16.773], [1.516, 2.384, 22.74], [5.027, 4.317, 23.854], [-0.254, 8.338, 18.212], [-0.245, 0.007, 24.384], [5.007, 6.837, 23.154], [3.266, 6.49, 25.098], [5.276, 4.103, 20.878], [-0.238, 8.927, 25.685], [1.429, 1.359, 20.911], [6.54, -0.077, 20.616], [6.756, 8.93, 25.685], [4.81, 1.472, 20.833], [1.526, 4.315, 23.855], [-0.233, 6.486, 25.104], [6.858, 3.272, 22.519], [6.781, 5.301, 23.356], [-0.203, 3.376, 22.382], [7.9, 3.834, 19.474], [3.154, 1.324, 18.799], [5.015, 9.41, 23.825], [6.376, 5.223, 19.642], [-0.234, 8.686, 21.453], [4.587, 0.898, 15.547], [8.467, 7.544, 21.141], [5.048, 2.463, 22.727], [1.512, 7.74, 24.965], [6.132, 0.856, 16.627], [9.044, 7.16, 16.124], [-0.396, 0.736, 22.524], [8.519, 6.834, 23.159], [8.51, 9.404, 23.839], [1.438, 7.363, 21.145], [9.069, 2.09, 18.122], [9.215, 7.145, 13.622], [8.363, 5.133, 14.774], [5.046, 7.508, 14.786], [5.136, 5.202, 13.656], [4.845, 9.512, 20.074], [7.994, 1.382, 16.62], [5.451, 7.097, 16.245], [8.388, 9.64, 19.927], [1.521, 9.595, 19.791], [6.332, 4.051, 14.919], [4.408, 9.572, 11.039], [4.162, 7.131, 17.031], [8.186, 2.361, 19.367], [1.718, 6.342, 15.505], [8.446, 10.125, 17.014], [8.916, 1.826, 20.622], [9.138, 1.906, 15.158], [1.538, 7.764, 15.996], [9.273, 6.29, 14.916], [3.487, 8.318, 11.258], [2.535, 0.873, 17.438], [3.332, 10.086, 16.994], [6.937, 1.488, 19.169], [2.872, 1.891, 16.364], [2.691, 6.298, 14.275], [1.102, 0.378, 17.565], [2.087, 8.623, 11.527]]}, "run_times": ["melt and quench of 2 cells with the learned potential PET-MAD, 64 runs (172 atoms): 2,113 to 5,304 s each on 4 vCPUs (AMD EPYC, Intel Xeon).", "r²SCAN relaxation, 128 runs (172 atoms): 117 to 1,075 s each on 16 vCPUs (AMD EPYC, Intel Xeon).", "HSE06 single point, 4 runs (172 atoms): 440 to 732 s each on 16 vCPUs (AMD EPYC, Intel Xeon)."]}